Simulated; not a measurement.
{"formula": "Ta3N5", "space_group": "Cmcm", "property": "relaxed structure and ground state", "method": {"name": "r²SCAN", "program": "dft", "spin_orbit_shift_from": {"band gap": "r²SCAN+SOC", "formation energy": "r²SCAN+SOC"}, "in_general": "The crystal is relaxed with density functional theory in a plane-wave PAW code, using r²SCAN, a meta-GGA functional, with spin. DFT starts from a learned potential's guess (PET-MAD or PET-OMat) where that lies near the starting structure, and from the starting structure too where the guess goes far. A few collinear magnetic orders are tried wherever a moment survives, and the relaxation keeps the starting symmetry unless such an order lowers it. All this is at 0 K, for perfectly ordered crystals, without zero-point energy, spin–orbit coupling, a Hubbard U or long-range dispersion forces."}, "values": {"volume_Å3_per_atom": 12.78, "density_g_per_cm3": 9.95, "formation_energy_eV_per_atom": -1.274, "cohesive_energy_eV_per_atom": 7.25, "band_gap_eV": 1.6, "least_direct_gap_eV": 1.84, "formation_energy_with_spin_orbit_eV_per_atom": -1.268, "band_gap_with_spin_orbit_eV": 1.61, "magnetic_order": "none"}, "structure": {"cell": {"a": 3.873, "b": 10.261, "c": 10.296}, "sites": [["Ta", "4c", 0, 0.1968, 0.25], ["Ta", "8f", 0, 0.1333, 0.56], ["N", "4c", 0, 0.763, 0.25], ["N", "8f", 0, 0.047, 0.1188], ["N", "8f", 0, 0.3079, 0.0741]], "relaxed_in": "r²SCAN", "starting_structure": "a measured one from the Crystallography Open Database", "before_relaxation": {"space_group": "Cmcm", "cell": {"a": 3.886, "b": 10.212, "c": 10.262}, "sites": [["Ta", "4c", 0, 0.1971, 0.25], ["Ta", "8f", 0, 0.1346, 0.5591], ["N", "4c", 0, 0.7632, 0.25], ["N", "8f", 0, 0.047, 0.1195], ["N", "8f", 0, 0.3086, 0.0738]]}}, "measured": ["Measured at 16 K: a = 3.886 Å, b = 10.212 Å and c = 10.262 Å (Acta Crystallographica C 47, 2291, 1991; COD 1005006). The relaxed volume is 0.5% larger. In the measured cell, the relaxed fractional coordinates put every atom within 0.02 Å of its measured place."], "notes_on_the_results": {"notes": ["Relaxed Ta₃N₅: space group Cmcm, 16 atoms in the primitive cell, 12.78 Å³ per atom, 9.95 g/cm³", "Neighbours: Ta1 has 6 N (4 at 2.05 and 2 at 2.14 Å) and 6 Ta at 3.26 Å. Ta2 has 6 N at 1.95 to 2.26 Å and 6 Ta (1 at 3.00, 3 at 3.26 and 2 at 3.32 Å). N1 has 4 Ta (2 at 2.05 and 2 at 2.23 Å). N2 has 3 Ta (1 at 1.95, 1 at 2.04 and 1 at 2.05 Å). N3 has 4 Ta (2 at 2.03, 1 at 2.14 and 1 at 2.26 Å).", "Formation energy: −1.274 eV per atom, from bcc Ta (space group Im-3m) and N₂ molecules.", "Magnetism: no moments survive from a start with parallel spins.", "Band gap (r²SCAN): 1.60 eV, indirect, from a point near k = (0.29, 0, 0) to the zone-boundary point k = (0, 1, 0). The least direct gap is 1.84 eV, at a point near k = (0, 0.5, 0). Here k is in the reciprocal axes of the conventional cell.", "Band gap in r²SCAN, with spin–orbit coupling: 1.61 eV, against 1.60 eV without it. With it the least direct gap is 1.83 eV.", "In r²SCAN the coupling raises the formation energy by 0.006 eV per atom, to −1.268."]}, "run_times": {"this_calculation": ["r²SCAN single point, 3 runs (16 atoms): from 5 s (30 k-points) to 21 s (48 k-points, spin-polarised) on 4 vCPUs (AMD EPYC), summing to 36 s.", "r²SCAN relaxation (16 atoms, 48 k-points, 7 steps): 84 s on 4 vCPUs (Intel Xeon).", "r²SCAN single point with band energies (16 atoms, 48 k-points, bands at 82 k-points): 4 s on 16 vCPUs (AMD EPYC).", "r²SCAN single point with band energies, 2 runs (16 atoms, 48 k-points): 5 s (bands at 10 k-points) and 7 s (bands at 19 k-points) on 4 vCPUs (AMD EPYC).", "r²SCAN+SOC single point with band energies (16 atoms, 30 k-points, bands at 13 k-points): 23 s on 16 vCPUs (AMD EPYC).", "Together these used 16 vCPU-minutes."]}}